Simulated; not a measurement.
{"formula": "CsGdSiS4", "space_group": "P2_12_12_1", "property": "effective masses", "method": {"name": "r²SCAN+rVV10 without spin–orbit coupling or phonons, as the bare bands' conductivity masses, averaged over each edge's carriers at 300 K", "program": "The DFT code and BoltzTraP2 26.3.1", "known_error": "We have no test on magnets or on bands as narrow as its electrons', whose masses depend strongly on the functional, and whose real carriers often hop as small polarons."}, "notes": ["A carrier's mass is the harmonic mean over directions.", "The distance to the next band is the least at one k-point, among the states within 0.1 eV of the edge.", "Spin–orbit coupling on its heavy atoms can change the masses markedly.", "The moments are held in their order, which a real crystal may have lost at 300 K. Another order, even of nearly the same energy, can halve or double a heavy mass.", "Values are capped at 50 mₑ. A heavier mass is only rough, and the interpolation's noise can make it far too light.", "Coordinates of k are in the reciprocal axes of the conventional cell.", "The remaining notes are on the crystal's structure and ground state.", "The gap in r²SCAN+rVV10 is typically 20 to 30% too narrow, by our tests.", "r²SCAN+rVV10 can choose the wrong magnetic order, or give one to a crystal that really has none."], "caution": "Some of these results are doubtful; see the notes after them.", "structure": {"cell": {"a": 6.348, "b": 6.689, "c": 17.59}, "sites": [["Cs", "4a", -0.0025, 0.01, 0.032], ["Gd", "4a", 0.2076, 0.5178, 0.7279], ["Si", "4a", 0.2106, 0.0193, 0.3343], ["S", "4a", 0.0531, 0.515, 0.0939], ["S", "4a", 0.0682, 0.748, 0.8553], ["S", "4a", 0.1052, 0.2457, 0.8465], ["S", "4a", 0.1134, 0.0696, 0.2205]], "relaxed_in": "r²SCAN+rVV10", "starting_structure": "a measured one from the Crystallography Open Database"}, "values": {"electron_mass_mₑ": "over 50", "electron_masses_by_direction_mₑ": {"along a": "over 50", "along b": "over 50", "along c": "over 50"}, "electron_density_of_states_mass_mₑ": 39, "effective_density_of_conduction_states_at_300_K_per_cm3": 6.1e+21, "conduction_bottom_at": "zone-boundary point k = (0.5, 0.5, 0)", "distance_to_the_next_conduction_band_of_its_spin_eV": 0.0, "hole_mass_mₑ": 2.2, "hole_masses_by_direction_mₑ": {"along b": 0.91, "along a": 3.9, "along c": "over 50"}, "hole_density_of_states_mass_mₑ": 4.7, "effective_density_of_valence_states_at_300_K_per_cm3": 2.5e+20, "valence_top_at": "near k = (0.36, 0, 0)", "distance_to_the_next_valence_band_of_its_spin_eV": 0.0}, "ground_state": {"method": "r²SCAN+rVV10", "program": "dft", "energy_above_hull_meV_per_atom": 0, "magnetic_order": "antiferromagnetic", "kind_of_order_is_decided_in_this_method": false}, "notes_on_the_results": {"notes": ["Electrons, whose edge lies at the zone-boundary point k = (0.5, 0.5, 0): 230 mₑ along a, 250 along b and 1900 along c, with a harmonic mean of 340. Their density-of-states mass, with all bands and valleys, is 39.1 mₑ. At the edge's own wavevector, the next band of its spin lies 0.01 eV higher. Among the states within 0.1 eV of the edge, that vertical distance falls to zero.", "Holes, whose edge lies at a point near k = (0.36, 0, 0): 0.91 mₑ along b, 3.90 along a and 89 along c, with a harmonic mean of 2.19. Their density-of-states mass, with all bands and valleys, is 4.68 mₑ. At the edge's own wavevector, the next band of its spin lies 0.02 eV lower. Among the states within 0.1 eV of the edge, that vertical distance falls to zero.", "HSE06 puts the conduction bottom at zone-boundary point k = (0.5, 0, 0), so the electrons' masses may differ from these.", "The conduction bottom is probably gadolinium's empty 4f level, as it chiefly was in 161 of the 162 similar crystals with such heavy electrons whose edges we analysed. The electrons' masses then depend strongly on where that level falls, and in one repeat a second code's was nearly three times as heavy.", "The remaining notes are on the crystal's structure and ground state.", "Learned potentials relaxed some other structures of this formula and put them higher, and DFT didn't calculate them, so one may still be lower.", "The magnetic order is undecided, since the lowest states are too close to rank with confidence.", "The gap depends on the order: in r²SCAN+rVV10 and on the same k-points, another state, with a net moment of 3.5 μB per formula unit, has a gap that is 0.07 eV narrower."]}, "run_times": {"this_property": ["r²SCAN+rVV10 single point with band energies, 8 runs (28 atoms, 60 k-points, spin-polarised): from 56 s (bands at 1 k-point) to 4.8 min (bands at 160 k-points) on 16 vCPUs (AMD EPYC), summing to 27 min.", "BoltzTraP2, band interpolation and Boltzmann transport (28 atoms, 50 bands, 299 irreducible k-points): 8 s on 4 vCPUs (Intel Xeon).", "Together these used 7.2 vCPU-hours."]}}